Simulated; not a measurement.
{"formula": "Y3Au3Zn8", "space_group": "C2/m", "property": "optical response and colour of a metal", "method": {"name": "r²SCAN", "program": "dft", "known_error": "In our tests on 21 metals, its reflectance near 633 nm missed the measured one by 4 percentage points in the median, but by 19 to 28 in copper, TiN and AuAl₂, and in an earlier test by 38 in VN."}, "notes": ["The spectrum is that of independent particles, without local fields or spin–orbit coupling. The free electrons' damping isn't calculated, but taken as 0.1 eV. The transitions between bands are smeared by 0.1 eV, and their lifetimes, which would smooth peaks and dips, are left out.", "A reflectance is a flat surface's at normal incidence, and the colour is that of its mirror reflection in daylight. They and ε are means over polarisations. The film is free-standing and has that mean ε, and the sunlight is AM1.5G. The sphere is far smaller than the wavelength, and a value for a range is a mean over photon energy.", "r²SCAN puts the filled d bands of Au too high, so any transitions from them begin too low, in a true metal by some tenths of an eV.", "The lowest plasmon is taken as the first energy at which ε₁ rises through zero with an ε₂ under 2, or under 5 if that zero is sharp. The strongest peak of energy loss can lie far higher. Over 8 eV ε₁ often grazes zero, so the plasmon can be many eV wide, and another zero could have counted. Its energy hasn't been tested against measurement."], "values": {"unscreened_plasma_energy_of_free_electrons_eV": 3.77, "least_unscreened_plasma_energy_over_polarisations_eV": 2.83, "polarisation_of_plasmon_and_onset": "in the direction in which the crystal conducts best", "lowest_plasmon_eV": 12.81, "interband_onset_eV": null, "reflectance_percent": {"450 nm": 55, "550 nm": 58, "633 nm": 65, "650 nm": 66}, "permittivity_at_633_nm": {"ε1": -9.9, "ε2": 18}, "interband_ε2": {"0.5 eV": 90, "0.75 eV": 60, "1 eV": 42, "1.25 eV": 35, "1.5 eV": 31, "2 eV": 17, "3 eV": 9.7, "5 eV": 8.5}, "plasmonic_quality_−ε1/ε2_at_633_nm": 0.56, "colour_CIELAB": {"L*": 81, "a*": 3, "b*": 4, "C*": 5}, "sunlight_absorbed_by_an_opaque_piece_percent": 35, "daylight_through_a_10_nm_film_percent": 28, "width_of_hyperbolic_range_eV": 0.0, "absorption_of_a_small_sphere_in_water_um2_per_um3": {"400 to 700 nm": 20, "700 to 1350 nm": 4.1}, "mean_interband_ε2_from_800_to_2500_nm": 48}, "structure": {"cell": {"a": 15.551, "b": 4.331, "c": 9.087, "beta": 124.17}, "sites": [["Y", "2a", 0, 0, 0], ["Y", "4i", 0.2966, 0, 0.3027], ["Au", "2c", 0, 0, 0.5], ["Au", "4i", 0.3431, 0, 0.98], ["Zn", "4i", 0.1361, 0, 0.4134], ["Zn", "4i", 0.1377, 0, 0.8483], ["Zn", "4i", 0.3369, 0, 0.6907], ["Zn", "4i", 0.4983, 0, 0.6851]], "relaxed_in": "r²SCAN", "starting_structure": "a calculated one from the Alexandria database"}, "ground_state": {"method": "r²SCAN", "program": "dft", "energy_above_hull_meV_per_atom": 4, "magnetic_order": "none"}, "notes_on_the_results": {"notes": ["The free electrons' plasma energy is 3.77 eV (4.7 along b, 3.6 at 58° from a and 2.8 at 24° from c). The plasmon is given for light polarised in the direction in which the crystal conducts best. That polarisation's ε₁ first rises through zero at 4.30 eV, but with an ε₂ of 7.3 that is too damped to count as a plasmon. The lowest zero that is sharp, or has little loss, is the plasmon at 12.81 eV.", "For light polarised in the direction in which the crystal conducts best, the ε₂ of the transitions between bands is already over 1 at 0.3 eV, the lowest energy that is looked at, so no onset is given. A clear window, in which it stays under 1 just above the plasmon, is looked for only where the plasmon lies under 5 eV.", "At 633 nm, depending on the polarisation, the reflectance runs from 60 to 68%, a contrast of 9 points by the unrounded values.", "The absorption of a small sphere of it in water has no strong, clear peak between 0.5 and 5 eV, but rises to 63 μm² per μm³ by 5 eV. The sphere's plasmon needs ε₁ near −3.5 and a small ε₂.", "From 4.31 eV to 4.76 eV, ε₁ is negative for one polarisation and positive for another. But to count as hyperbolic it has to be larger in size than ε₂ in both, and no such range is 0.05 eV wide. Within that stretch it comes nearest at 4.56 eV, where ε is −1.7 + 7.0i at 6° from a and 0.90 + 8.4i along b."]}, "run_times": {"this_property": ["r²SCAN single point with independent-particle optics (14 atoms, 240 k-points, 120-point k-mesh for the optics, 185 bands, k·p interpolation between the k-points): 65 s on 16 vCPUs (AMD EPYC)."]}}